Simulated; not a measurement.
{"formula": "NH4Be2(BO3)F2", "space_group": "R3", "property": "Seebeck coefficient against doping and temperature", "of": {"carriers": "electrons"}, "method": {"name": "Boltzmann equation at a constant relaxation time, on r²SCAN's bands with spin–orbit coupling and without rVV10", "program": "The DFT code and BoltzTraP2 26.3.1", "known_error": "In our only tests with gaps over 1 eV in r²SCAN, on three oxides and TiCoSb, whose gaps reach 2.2 eV, it fell short of all 14 measured coefficients, typically by a third."}, "notes": ["BoltzTraP2 interpolated the bands from 134 k-points that symmetry leaves distinct, and misses further points near the edges by about 1 meV.", "Each mass is that of one parabolic band with as many electrons and the same conductivity or Seebeck coefficient.", "The values without an axis are for grains of all orientations side by side.", "While one sign of carrier conducts, the coefficient depends on how the relaxation time changes with energy, and not on its length. The second set of values has scattering in proportion to the density of states, which in doped crystals missed measurements by more, nearly always falling short, and sometimes had the wrong sign.", "The highest power factor is sought among the dopings of 10¹⁷ to 10²¹ per cm³ that give the coefficient the carriers' own sign, and leave the Fermi level within 0.5 eV of the gap.", "Doping only moves the Fermi level in the static crystal's bands, which is crude at 10²¹ per cm³. Phonon drag and polarons are left out, and whether the crystal can be so doped or so heated isn't calculated.", "The remaining notes are on the crystal's structure and ground state.", "The gap in r²SCAN+rVV10 is typically 20 to 30% too narrow, by our tests."], "caution": "Some of these results are doubtful; see the notes after them.", "values": {"net_doping_per_cm3": [1e+18, 1e+19, 1e+20, 1e+21], "seebeck_coefficient_microvolt_per_K": {"300 K": [-422, -230, -78, null], "600 K": [-512, -316, -138, null], "900 K": [-566, -368, -182, null]}, "seebeck_coefficient_with_scattering_by_density_of_states_microvolt_per_K": {"300 K": [-374, -187, -53, null], "600 K": [-465, -270, -102, null], "900 K": [-518, -321, -140, null]}, "seebeck_coefficient_by_axis_microvolt_per_K": {"a": {"300 K": [-422, -230, -78, null], "600 K": [-512, -316, -138, null], "900 K": [-565, -368, -181, null]}, "c": {"300 K": [-423, -231, -78, null], "600 K": [-513, -317, -138, null], "900 K": [-566, -369, -182, null]}}, "conductivity_over_relaxation_time_1e18_per_ohm_m_s": {"300 K": [0.049, 0.49, 4.8, null], "600 K": [0.048, 0.48, 4.7, null], "900 K": [0.047, 0.47, 4.6, null]}, "conductivity_over_relaxation_time_by_axis_1e18_per_ohm_m_s": {"a": {"300 K": [0.045, 0.45, 4.4, null], "600 K": [0.044, 0.44, 4.3, null], "900 K": [0.043, 0.43, 4.2, null]}, "c": {"300 K": [0.056, 0.56, 5.5, null], "600 K": [0.056, 0.55, 5.5, null], "900 K": [0.055, 0.55, 5.4, null]}}, "fermi_level_above_the_conduction_band_bottom_eV": {"300 K": [-0.06, 0.01, 0.13, null], "600 K": [-0.18, -0.05, 0.11, null], "900 K": [-0.31, -0.13, 0.08, null]}, "conductivity_mass_in_electron_masses": {"300 K": [0.58, 0.58, 0.59, null], "600 K": [0.59, 0.59, 0.6, null], "900 K": [0.6, 0.6, 0.61, null]}, "seebeck_mass_in_electron_masses": {"300 K": [0.58, 0.58, 0.58, null], "600 K": [0.58, 0.58, 0.58, null], "900 K": [0.58, 0.58, 0.59, null]}, "highest_power_factor_over_relaxation_time_1e10_W_per_m_K2_s": {"300 K": 3.2, "600 K": 8.9, "900 K": 16}, "doping_at_that_power_factor_per_cm3": {"300 K": 4e+19, "600 K": 1e+20, "900 K": 2e+20}, "seebeck_coefficient_at_that_power_factor_microvolt_per_K": {"300 K": -129, "600 K": -130, "900 K": -136}, "gap_of_these_bands_eV": 6.77}, "structure": {"cell": {"a": 4.439, "c": 18.847}, "sites": [["N", "3a", 0, 0, 0], ["H", "3a", 0, 0, 0.0538], ["H", "9b", 0.08, 0.5424, 0.6493], ["Be", "3a", 0, 0, 0.1939], ["Be", "3a", 0, 0, 0.8011], ["B", "3a", 0, 0, 0.4986], ["O", "9b", 0.025, 0.6679, 0.1653], ["F", "3a", 0, 0, 0.2762], ["F", "3a", 0, 0, 0.7213]], "relaxed_in": "r²SCAN+rVV10", "starting_structure": "a calculated one from the Open Quantum Materials Database"}, "ground_state": {"method": "r²SCAN+rVV10", "program": "dft", "energy_above_hull_meV_per_atom": 0, "magnetic_order": "none"}, "notes_on_the_results": {"notes": ["The bands have a gap of 6.77 eV, against a gap of 6.78 eV without spin–orbit coupling. Without spin–orbit coupling the ground state has a narrower gap, of 6.66 eV, but these bands' own was kept.", "Within 0.3 eV of their bottom, the conduction bands have minima at Γ (one valley).", "A null Seebeck coefficient at one doping is where the Fermi level would lie over 0.5 eV beyond the gap, which wasn't calculated."]}, "run_times": {"this_property": ["r²SCAN single point, 2 runs (13 atoms): 3 s (81 k-points) and 11 s (392 k-points) on 4 vCPUs (AMD EPYC).", "r²SCAN single point with band energies, 2 runs (13 atoms, 81 k-points): 8 s (bands at 10 k-points) and 10 s (bands at 98 k-points) on 4 vCPUs (AMD EPYC).", "r²SCAN+SOC single point with band energies, 3 runs (13 atoms, 81 k-points): from 6 s (bands at 27 k-points) to 12 s (bands at 68 k-points) on 16 vCPUs (AMD EPYC), summing to 27 s.", "BoltzTraP2, band interpolation and Boltzmann transport (13 atoms, 12 bands, 134 irreducible k-points): 8 s on 4 vCPUs (AMD EPYC).", "BoltzTraP2, band interpolation and search for valleys (13 atoms, 12 bands, 134 irreducible k-points): 3 s on 4 vCPUs (Intel Xeon).", "Together these used 10 vCPU-minutes."]}}